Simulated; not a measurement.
{"formula": "YPO4", "space_group": "I4_1/amd", "property": "the electronic and static permittivities, Born charges and optical vibrations at Γ", "method": {"name": "the dielectric response, starting from the crystal as relaxed in revPBE+D3", "program": "our DFT code", "run_in": "revPBE+D3", "as_run": ["Our DFT code calculated the response to a field and the vibrations at Γ by perturbation theory in revPBE+D3, for the relaxed crystal."], "by_quantity": ["birefringence: revPBE+D3, of the electrons alone, at long wavelengths; in size", "refractive index: revPBE+D3, of the electrons alone, at long wavelengths"], "in_general": "Perturbation theory gives the electronic permittivity and, except in most magnets, the Born charges. Where it can't take the ground state's functional, another stands in. Harmonic vibrations give the ions' part. Against measurements, r²SCAN's electronic permittivity was typically 5% off (HSE06's 2%), at worst 31% high or 66% low, and the top frequency 3%. Across 120 crystals, r²SCAN's static permittivity was typically 4% off below 20, and 21% above. Our DFT code gives the electrons' response and force constants. A repeat uses VASP. Our own scripts take slopes where runs give only forces or Berry phases, impose symmetry and sum rules, find the modes, and apply Gonze and Lee's formulas."}, "notes": ["Our DFT code calculated the response to a field and the vibrations at Γ by perturbation theory in revPBE+D3, for the relaxed crystal."], "structure": {"origin_choice": 2, "cell": {"a": 6.904, "c": 6.052}, "sites": [["Y", "4a", 0, 0.75, 0.125], ["P", "4b", 0, 0.25, 0.375], ["O", "16h", 0, 0.0741, 0.2149]], "relaxed_in": "revPBE+D3", "starting_structure": "a measured one from the Crystallography Open Database"}, "values": {"electronic_permittivity": 3.3, "static_permittivity": 9.3, "refractive_index": 1.816, "birefringence": 0.111, "lowest_optical_vibration_at_Γ_in_cm⁻¹": 99, "highest_vibration_at_Γ_without_the_longitudinal_shift_in_cm⁻¹": 1027, "highest_vibration_at_Γ_with_the_longitudinal_shift_in_cm⁻¹": 1152}, "notes_on_the_results": {"notes": ["Electronic permittivity ε∞, with the ions held: 3.16 in the plane of a and b and 3.57 along c, with a mean of 3.30. Well below the gap and above the vibrations, the mean gives a refractive index of 1.816, and the birefringence is 0.111, with the higher index for a field along c.", "Born charges in e, as means over directions: Y +3.98, P +3.72 (principal values +3.36, +3.36 and +4.43), O −1.93 (principal values −2.97, −1.78 and −1.02).", "Static permittivity, with the ions free and the cell held: 8.84 in the plane of a and b and 10.2 along c, with a mean of 9.30. Of the 6.01 that the ions add to the mean, 2.80 comes from the vibration at 215 cm⁻¹ (kinetic energy 46% Y, 43% O and 10% P), 1.85 from that at 286 cm⁻¹ (49% Y and 46% O) and 0.56 from that at 959 cm⁻¹ (59% O and 41% P). The polar vibrations' mean frequency, weighted by what each adds and taken over inverse squares, is 262 cm⁻¹.", "Optical vibrations at Γ, without the longitudinal shift, run from 99 to 1027 cm⁻¹, and number 33. The lowest one's kinetic energy is 100% O, and the highest one's 55% O and 45% P. With the field that a long polar wave brings, the highest frequency in any direction is 1152 cm⁻¹."]}, "run_times": {"this_calculation": ["Our DFT code, revPBE+D3 DFPT Γ-point phonons, permittivity and Born charges with their ground state (12 atoms, 4×4×4 k-mesh, 4×4×4 k-mesh for the density and further k-points of its own for the field's response): 16 s on 4 vCPUs (AMD EPYC)."]}}